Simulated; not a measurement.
{"formula": "K2CaCd2S4", "space_group": "C2/m", "property": "refractive index and optical absorption", "method": {"name": "r²SCAN+rVV10 by independent particles, moved to HSE06's gap, without excitons, local fields, phonons or spin–orbit coupling", "program": "dft", "known_error": "In our tests on 54 crystals with direct gaps over 1.2 eV, it missed the refractive index measured below the gap by 3% on average, while Abbe numbers were about a quarter too high, and absorption near the edge was often only half the measured."}, "notes": ["The onsets share the error of HSE06's gap. In our tests on 150 semiconductors to which it gave 1 to 4 eV, HSE06 missed the measured gap by 0.3 eV on average, and was up to about 1 eV too narrow in ionic ones.", "The remaining notes are on the crystal's structure and ground state.", "The gap in r²SCAN+rVV10 is typically 20 to 30% too narrow, by our tests."], "structure": {"cell": {"a": 15.566, "b": 4.12, "c": 7.605, "beta": 109.45}, "sites": [["K", "4i", 0.1218, 0, 0.5421], ["Ca", "2a", 0, 0, 0], ["Cd", "4i", 0.3306, 0, 0.0171], ["S", "4i", 0.2087, 0, 0.1955], ["S", "4i", 0.4858, 0, 0.2425]], "relaxed_in": "r²SCAN+rVV10", "starting_structure": "a calculated one from the Alexandria database"}, "values": {"refractive_index_at_long_wavelengths": 2.11, "electronic_permittivity": 4.43, "refractive_index_at_589_nm": 2.2, "refractive_index_at_589_nm_by_polarisation": {"along c": 2.17, "along b": 2.2, "perpendicular to the bc plane": 2.23}, "birefringence_at_long_wavelengths": 0.054, "birefringence_at_589_nm": 0.063, "abbe_number": null, "onset_of_direct_absorption_at_1_per_μm_eV": 2.98, "onset_above_band_gap_eV": 0.27, "onset_of_direct_absorption_at_10_per_μm_eV": 4.12, "direct_absorption_at_589_nm_per_μm": 0, "efficiency_of_an_ideal_solar_cell_0.5_μm_thick_by_direct_absorption_percent": 5.8}, "ground_state": {"method": "r²SCAN+rVV10", "program": "dft", "energy_above_hull_meV_per_atom": 30, "magnetic_order": "none"}, "notes_on_the_results": {"notes": ["Every transition is moved up by 0.61 eV, which makes the least direct gap 2.71 eV, as in HSE06. That is also its band gap.", "The transition across r²SCAN+rVV10's least direct gap, at Γ, is weak: its Kane energy 2|p|²/m is 0.93 eV, as a mean over polarisations. The first transition at that point whose mean Kane energy is 1 eV or more lies 0.28 eV higher.", "Some polarisation reaches 1 per μm at 2.75 eV, and at 3.23 eV all of them do, a spread of 0.48 eV. The first polarisation lies at 18° from c and the last at 49° from a, 78° apart.", "Up to 10 eV, the mean ε₂, smoothed by 0.1 eV, has a peak of 8.1 at 6.2 eV.", "The mean index rises by 0.0864 from 656 to 486 nm, for an Abbe number of 13.9, which doesn't count, since the crystal absorbs at or near those wavelengths.", "Sunlight (AM1.5G) offers 3.9 mA/cm² above the band gap of 2.71 eV, of which a film 500 nm thick on a mirror, with no reflection at its front, absorbs 2.6. With only the radiative loss of a perfect absorber with that gap, a film's efficiency would be 5.8%."]}, "run_times": {"this_property": ["HSE06 single point with band energies (9 atoms, 48 k-points, bands at 3 k-points): 10 s on 16 vCPUs (AMD EPYC).", "r²SCAN+rVV10 single point with independent-particle optics (9 atoms, 80 k-points, 94 bands, k·p interpolation between the k-points): 24 s on 4 vCPUs (AMD EPYC).", "r²SCAN+rVV10 single point with independent-particle optics (9 atoms, 80 k-points, 1 k-point for the optics, 22 empty bands): 13 s on 4 vCPUs (AMD EPYC).", "Together these used 5.1 vCPU-minutes."]}}